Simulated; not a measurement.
{"formula": "Mg7SiN6", "space_group": "Ibam", "property": "elastic stiffness", "method": {"name": "r²SCAN, from the stresses under strains of about 1% with the atoms relaxed, at 0 K", "program": "dft", "known_error": "In our tests of r²SCAN on semiconductors and insulators without moments, the bulk modulus was typically 6% from the measured one (167 crystals), and the shear modulus 4%, mostly too high (57)."}, "notes": ["The constants are the independent ones, in Voigt's notation, with x along a and y in the plane of a and b.", "The first three moduli are a polycrystal's, as Hill's means of Reuss's and Voigt's bounds, and they give the sound speeds and the Debye temperature. The hydrostatic bulk modulus is a single crystal's, in the limit of zero pressure. The minimum conductivity is Cahill's estimate of what vibrations alone would carry in the same solid fully disordered, at high temperature, and isn't the crystal's.", "An elastically stable crystal can still have unstable vibrations.", "The remaining notes are on the crystal's structure and ground state.", "The gap in r²SCAN is typically 20 to 30% too narrow, by our tests."], "structure": {"cell": {"a": 5.448, "b": 10.198, "c": 11.398}, "sites": [["Mg", "4a", 0, 0, 0.25], ["Mg", "8j", 0.2174, 0.0427, 0], ["Mg", "16k", 0.1057, 0.2712, 0.1202], ["Si", "4b", 0.5, 0, 0.25], ["N", "8j", 0.1291, 0.8449, 0], ["N", "16k", 0.1938, 0.3945, 0.3279]], "relaxed_in": "r²SCAN", "starting_structure": "a calculated one from the Alexandria database"}, "values": {"bulk_modulus_GPa": 130, "shear_modulus_GPa": 90.1, "young_modulus_GPa": 220, "poisson_ratio": 0.22, "elastically_stable": true, "elastic_constants_GPa": {"C11": 314, "C12": 39.6, "C13": 78.7, "C22": 299, "C23": 86.9, "C33": 171, "C44": 88.5, "C55": 104, "C66": 83.8}, "density_g_per_cm3": 2.96, "hydrostatic_bulk_modulus_GPa": 127, "bulk_modulus_bounds_GPa": [127, 133], "shear_modulus_bounds_GPa": [86.3, 93.9], "universal_anisotropy_index": 0.48, "bulk_over_shear_modulus": 1.44, "young_moduli_along_x_y_z_GPa": [278, 255, 131], "linear_compressibilities_along_x_y_z_per_TPa": [1.94, 1.93, 3.99], "longitudinal_sound_speed_km_per_s": 9.19, "transverse_sound_speed_km_per_s": 5.52, "mean_sound_speed_km_per_s": 6.1, "debye_temperature_K": 809, "minimum_lattice_thermal_conductivity_W_per_m_K": 2.2}, "ground_state": {"method": "r²SCAN", "program": "dft", "energy_above_hull_meV_per_atom": 83, "magnetic_order": "none"}, "run_times": {"this_property": ["r²SCAN relaxation in a fixed cell for the elastic constants, 6 runs (28 atoms, 72 k-points): from 20 s (1 step) to 68 s (5 steps) on 4 vCPUs, summing to 3.7 min.", "r²SCAN relaxation in a fixed cell for the elastic constants (28 atoms, 72 k-points, 5 steps): 16 s on 16 vCPUs (AMD EPYC).", "Together these used 19 vCPU-minutes."]}}